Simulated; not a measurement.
{"formula": "PdAu2Ga8", "space_group": "C2/m", "property": "orbital make-up of the electronic states", "method": {"name": "r²SCAN, with Löwdin's projections of the states", "program": "our DFT code", "known_error": "In our tests on 61 crystals, our DFT code and VASP agreed within 0.05 eV on a centre and 1 point on a share nine times in ten, but another choice of orbitals often changes a share by 10 to 60% of itself, and typically moves a centre by 0.1 eV, or by 0.3 for an early metal's d and 0.7 for a metal's p."}, "notes": ["Our DFT code projects the states on free atoms' orbitals, made orthogonal by Löwdin's method, and our own script averages over energy, so counts and shares are approximate.", "A shell's centre is the mean energy of the middle 80% of its filled states, over all its element's atoms, and its marks are the means around their 10% and 90% points. Its count includes its share of the bonds, so a formally empty shell has one too.", "Energies are from the Fermi level, and states are counted down to −12 eV, or −17 for Ga 4s and Ga 4p. A shell may have gaps between its marks, so its centre is a mean and needn't be a level. Weight in a distant band can pull a mark far out, and the centre too.", "Densities of states are of both spins, and are converged to about 5%, except beside narrow peaks and in dips. Those at the Fermi level are averaged over about 0.1 eV, so beside a steep edge they take in its tail.", "The rest of the states lies in shells that aren't named, such as most elements' outer s, or in no orbital, as between the atoms. Most metals' empty p shells aren't projected on, so their neighbours' counts and shares take in part of that weight.", "These states are calculated without spin–orbit coupling, which would split Au 5d."], "structure": {"cell": {"a": 19.138, "b": 3.887, "c": 5.408, "beta": 104.1}, "sites": [["Pd", "2a", 0, 0, 0], ["Au", "4i", 0.3271, 0, 0.3224], ["Ga", "4i", 0.0981, 0, 0.4089], ["Ga", "4i", 0.1378, 0, 0.9709], ["Ga", "4i", 0.2774, 0, 0.7397], ["Ga", "4i", 0.4708, 0, 0.2648]], "relaxed_in": "r²SCAN", "starting_structure": "a calculated one from the Alexandria database"}, "values": {"filled_shells": {"Pd 4d": {"electrons_per_atom": 9.2, "centre_eV": -4.14, "lower_mark_eV": -5.7, "upper_mark_eV": -2.5}, "Au 5d": {"electrons_per_atom": 9.5, "centre_eV": -5.62, "lower_mark_eV": -7.0, "upper_mark_eV": -4.0}, "Ga 4s": {"electrons_per_atom": 1.2, "centre_eV": -6.09, "lower_mark_eV": -9.9, "upper_mark_eV": -1.4}, "Ga 4p": {"electrons_per_atom": 2.0, "centre_eV": -4.12, "lower_mark_eV": -8.9, "upper_mark_eV": -0.7}}, "states_at_the_fermi_level_per_eV_per_atom": 0.31, "mean_states_per_eV_per_atom_in_ranges_from_the_fermi_level": {"−1.5 to 0 eV": 0.33, "−0.3 to 0 eV": 0.32, "0 to 0.3 eV": 0.32, "0 to 1.5 eV": 0.33}, "shares_at_the_fermi_level_percent": {"Ga 4p": 60, "Ga 4s": 23, "Au 5d": 5, "Pd 4d": 4, "the rest": 7}, "states_at_the_fermi_level_per_eV_per_atom_of_its_element": {"Pd 4d": 0.15, "Au 5d": 0.093, "Ga 4s": 0.097, "Ga 4p": 0.26}}, "ground_state": {"method": "r²SCAN", "program": "our DFT code", "energy_above_hull_meV_per_atom": 93, "magnetic_order": "none"}, "notes_on_the_results": {"notes": ["Within 1.5 eV of the Fermi level the density of states, per eV and atom and averaged over about 0.1 eV, is highest (0.36) at −1.05 eV. Within 1.5 eV of the Fermi level it is lowest (0.30) at −0.45 eV."]}, "run_times": {"this_property": ["Our DFT code, r²SCAN single point with density of states (11 atoms, 567 k-points, 3,757-point k-mesh for the density of states): 52 s on 16 vCPUs (AMD EPYC)."]}}